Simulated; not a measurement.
{"formula": "BaGe2", "space_group": "I4_1/amd", "property": "relaxed structure and ground state", "method": {"name": "rVV10", "program": "VASP 6.6.1", "in_general": "The crystal is relaxed with density functional theory in VASP, a plane-wave PAW code, using rVV10, a nonlocal van der Waals functional, with spin. DFT starts from a learned potential's guess (PET-MAD or PET-OMat) where that lies near the starting structure, and from the starting structure too where the guess goes far. A few collinear magnetic orders are tried wherever a moment survives, and the relaxation keeps the starting symmetry unless such an order lowers it. All this is at 0 K, for perfectly ordered crystals, without zero-point energy, spin–orbit coupling or a Hubbard U. VASP gives the energies, forces and stresses, and our own optimiser moves the atoms and the cell, with the stress corrected for the finite cutoff."}, "structure": {"origin_choice": 2, "cell": {"a": 4.838, "c": 15.04}, "sites": [["Ba", "4a", 0, 0.75, 0.125], ["Ge", "8e", 0, 0.25, 0.2917]], "relaxed_in": "rVV10", "starting_structure": "a measured one from the Crystallography Open Database", "before_relaxation": {"space_group": "I4_1/amd", "origin_choice": 2, "cell": {"a": 4.769, "c": 14.737}, "sites": [["Ba", "4a", 0, 0.75, 0.125], ["Ge", "8e", 0, 0.25, 0.2918]]}}, "values": {"volume_Å3_per_atom": 29.34, "density_g_per_cm3": 5.33, "formation_energy_eV_per_atom": -0.543, "band_gap_eV": 0.0, "magnetic_order": "none"}, "measured": ["Measured at an unlisted temperature: a = 4.769 Å and c = 14.737 Å (Zeitschrift für Naturforschung B 35, 397, 1980; COD 7221343). That crystal was made under high pressure. The relaxed volume is 5.0% larger. In the measured cell, the relaxed fractional coordinates put every atom within 0.01 Å of its measured place."], "notes_on_the_results": {"notes": ["Relaxed BaGe₂: space group I4_1/amd, 6 atoms in the primitive cell, 29.34 Å³ per atom, 5.33 g/cm³", "Neighbours: Ba has 12 Ge (4 at 3.48 and 8 at 3.64 Å). Ge has 3 Ge (1 at 2.51 and 2 at 2.72 Å) and 6 Ba (2 at 3.48 and 4 at 3.64 Å).", "Formation energy: −0.543 eV per atom, from bcc Ba (space group Im-3m) and Ge (space group Fd-3m).", "Magnetism: no moments survive from a start with parallel spins.", "Band gap (rVV10): none, so it is a metal. The density of states at the Fermi level, averaged over about 0.1 eV, is 0.45 per eV per atom."]}, "run_times": {"this_calculation": ["VASP, rVV10 single point, 2 runs (6 atoms): 24 s (32 k-points, spin-polarised, light settings) and 50 s (256 k-points) on 16 vCPUs.", "The learned potential PET-OMat, finite-difference Hessian to precondition DFT's relaxation (6 atoms): 11 s on 4 vCPUs (Intel Xeon).", "VASP, rVV10 relaxation (6 atoms, 147 k-points, 3 steps): 92 s on 16 vCPUs (AMD EPYC).", "VASP, rVV10 single point with band energies (6 atoms, 243 k-points, bands at 87 k-points): 1.8 min on 16 vCPUs (Intel Xeon).", "Together these used 74 vCPU-minutes."]}}